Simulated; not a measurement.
{"formula": "HfOS", "space_group": "P4/nmm", "property": "spin–orbit splittings at the band edges", "method": {"name": "r²SCAN with spin–orbit coupling", "program": "dft", "known_error": "In our tests on 11 semiconductors with no atom heavier than tellurium, r²SCAN's split-off energies were typically 5% under the measured ones (in Carrier and Wei, arXiv:cond-mat/0403409), while its gaps are usually too narrow, and its spin splittings have had only one test against measurement (Sakano et al., arXiv:1205.3005)."}, "notes": ["The bands, and so the gap, were made self-consistent with spin–orbit coupling, with no atom moved.", "The crystal has an inversion, which with time reversal keeps every level twofold, so no band's spins are split.", "The remaining notes are on the crystal's structure and ground state.", "The gap in r²SCAN is typically 20 to 30% too narrow, by our tests.", "With spin–orbit coupling a gap in r²SCAN is usually too narrow, so it needn't be nearer the real one than the gap without."], "values": {"r²SCAN_gap_without_the_coupling_eV": 1.52, "r²SCAN_gap_with_the_coupling_eV": 1.42, "valence_top_at": "Γ", "conduction_bottom_at": "Γ", "valence_spin_splitting_meV": 0, "valence_spin_splitting_coefficient_α_eV_Å": 0, "conduction_spin_splitting_meV": 0, "conduction_spin_splitting_coefficient_α_eV_Å": 0}, "structure": {"origin_choice": 2, "cell": {"a": 3.568, "c": 6.355}, "sites": [["Hf", "2c", 0.25, 0.25, 0.1962], ["O", "2a", 0.75, 0.25, 0], ["S", "2c", 0.25, 0.25, 0.6291]], "relaxed_in": "r²SCAN", "starting_structure": "a calculated one from the Materials Project"}, "ground_state": {"method": "r²SCAN", "program": "dft", "energy_above_hull_meV_per_atom": 56, "magnetic_order": "none"}, "notes_on_the_results": {"notes": ["Without the coupling, neither edge is a threefold level that lies clear of the other bands, so no split-off energy is given.", "The remaining notes are on the crystal's structure and ground state.", "The crystal lies 56 meV per atom above another structure of this formula, one from the Materials Project in space group P2_13."]}, "run_times": {"this_property": ["r²SCAN+SOC single point with band energies (6 atoms, 128 k-points, with a search for the band edges over many further k-points): 7 s on 16 vCPUs (AMD EPYC)."]}}